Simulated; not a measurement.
{"formula": "LiAg2CeCl8", "space_group": "P2/m", "property": "band gap", "method": {"name": "HSE06, without phonons or spin–orbit coupling", "program": "dft", "known_error": "We have no test on such magnets, and in our tests on 44 magnetic insulators of 3d metals HSE06 missed the measured gap by 0.7 eV on average."}, "notes": ["The least direct gap is taken within one spin.", "Coordinates of k are in the reciprocal axes of the conventional cell.", "The remaining notes are on the crystal's structure and ground state.", "r²SCAN leaves the 4f electron of trivalent Ce at the Fermi level, which can make an insulator a metal. A partly filled 4f shell has several states in r²SCAN, and a calculation can end in one that is up to 0.1 eV per atom above the lowest.", "r²SCAN+rVV10 can choose the wrong magnetic order, or give one to a crystal that really has none."], "caution": "The crystal's structure or ground state is in some doubt; see the notes after the results.", "structure": {"cell": {"a": 6.032, "b": 7.544, "c": 6.482, "beta": 94.12}, "sites": [["Li", "1a", 0, 0, 0], ["Ag", "2l", 0.5, 0.2298, 0.5], ["Ce", "1b", 0, 0.5, 0], ["Cl", "2m", 0.243, 0, 0.341], ["Cl", "2n", 0.2682, 0.5, 0.3535], ["Cl", "4o", 0.2353, 0.2463, 0.8528]], "relaxed_in": "r²SCAN+rVV10", "starting_structure": "a calculated one from the Alexandria database"}, "values": {"band_gap_eV": 0.26, "gap_type": "indirect", "valence_top_at": "Γ", "conduction_bottom_at": "zone-boundary point k = (0.5, 0, −0.5)", "least_direct_gap_eV": 0.33, "least_direct_gap_at": "Γ", "sizes_of_the_largest_moments_within_atomic_spheres_μB": {"Ag": 0.21, "Cl": 0.16}}, "ground_state": {"method": "r²SCAN+rVV10", "program": "dft", "energy_above_hull_meV_per_atom": 41, "band_gap_eV": 0.07, "magnetic_order": "ferromagnetic", "kind_of_order_is_decided_in_this_method": false}, "notes_on_the_results": {"notes": ["Both edges belong to the minority spin.", "The remaining notes are on the crystal's structure and ground state.", "The crystal's strongest bonds, judged by their lengths, formed layers before its relaxation, and now form a three-dimensional network.", "The magnetic order is undecided, since the lowest states are too close to rank with confidence."]}, "run_times": {"this_property": ["HSE06 single point with band energies, 2 runs (12 atoms, 36 k-points, spin-polarised): 5.2 min (bands at 6 k-points) and 6.0 min (bands at 7 k-points) on 16 vCPUs (Intel Xeon).", "PBEsol+U single point (12 atoms, 8 k-points, spin-polarised): 19 s on 4 vCPUs (Intel Xeon).", "HSE06 single point (12 atoms, 36 k-points, spin-polarised): 2.4 min on 16 vCPUs (Intel Xeon).", "Together these used 3.7 vCPU-hours."]}}